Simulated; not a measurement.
{"formula": "Sc5PdPt4", "space_group": "P4/mmm", "property": "Bader charges", "method": {"name": "r²SCAN, with Bader's analysis of the density", "program": "our DFT code", "known_error": "In our tests on over 100 crystals, our DFT code's and VASP's mean charges of an element differed by 0.01 e in the median, and by about 0.3 e at most, in perchlorates, where our DFT code's match a calculation with all the electrons."}, "notes": ["A Bader charge is not an oxidation state: in a salt it's usually smaller, and in an alloy it also counts how the atoms share the space.", "Our own script averages the atoms' charges, and gives any maximum of the density on a bond between two like atoms of a non-metal or metalloid to those atoms.", "Electrons between the atoms, as in an electride, count as an atom's unless the density has a maximum there.", "The values leave out spin–orbit coupling."], "structure": {"cell": {"a": 3.29, "c": 16.4}, "sites": [["Sc", "1a", 0, 0, 0], ["Sc", "2g", 0, 0, 0.1994], ["Sc", "2g", 0, 0, 0.3983], ["Pd", "1d", 0.5, 0.5, 0.5], ["Pt", "2h", 0.5, 0.5, 0.0997], ["Pt", "2h", 0.5, 0.5, 0.2995]], "relaxed_in": "r²SCAN", "starting_structure": "a calculated one from the Alexandria database"}, "values": {"mean_charges_e": {"Sc": 1.67, "Pd": -1.49, "Pt": -1.71}, "mean_basin_volumes_Å3": {"Sc": 10.2, "Pd": 24.3, "Pt": 25.5}}, "ground_state": {"method": "r²SCAN", "program": "our DFT code", "energy_above_hull_meV_per_atom": 16, "magnetic_order": "none"}, "run_times": {"this_property": ["Our DFT code, r²SCAN single point with Bader charges (10 atoms, 484 k-points): 24 s on 4 vCPUs (AMD EPYC)."]}}